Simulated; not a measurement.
{"molecule": "AlMe2(nBu)", "what": "The cross section and rate for the ionisation of butyldimethylaluminium by electrons, with its polarisability, in the gas", "formula": "C6H15Al", "ligands": {"Me": "methyl", "nBu": "butyl"}, "about": "Each species is calculated as one molecule in vacuum, in its lowest form found. Molecules are chosen to fill series, and some have never been made.", "series": ["The ions of MMe2(nBu), in the gas", "The ions of Al(nBu)X2, in the gas", "The ions of AlMe2X, in the gas"], "method": {"structure": "The lowest form found of the neutral, a singlet, from starts that the learned potential OrbMol-v2 proposed. It was relaxed in ωB97X-D3(BJ), in PySCF.", "cross_section": "The binary-encounter-Bethe (BEB) model of Kim and Rudd (Phys. Rev. A 50, 3954), a formula with no fitted constant, on the binding and kinetic energies of Hartree–Fock orbitals from PySCF 2.15.1. Those are in def2-TZVP. The level with the largest share (98%) of the orbital that ωB97X-D3(BJ)'s ion lacks is moved to ωB97M-V's vertical ionisation energy, as is any that lies above that, and the others keep Hartree–Fock's energies, which are often too deep. The rates depend strongly on those levels, so they're rougher than the peak. It's the total over all the ions that a collision gives, but leaves out excitation followed by autoionisation. Orbitals of like energies are listed together. Atoms beyond Ne have that basis uncontracted, and SBKJC core potentials, after Huo and Kim (Chem. Phys. Lett. 319, 576). Ionisation from those cores is left out.", "on_G₀W₀'s_levels": "The same sum, on ωB97X-D3(BJ)'s orbitals in that basis, with their binding energies from PySCF's G₀W₀ (density-fitted, by analytic continuation), and with no level moved. Each estimates a band of the photoelectron spectrum, without spin–orbit coupling, though beyond about 20 eV a real band often breaks up into satellites. Levels that DFT puts deeper than 40 eV only keep DFT's energies, and are marked so. A level's make-up is Löwdin's, in the free atoms' orbitals.", "dipole_and_polarisability": "ωB97M-V without its VV10 term, in PySCF, with all electrons in x2c-TZVPPall and diffuse functions. The polarisability is the electronic part alone, from the dipole in small static fields."}, "checks_against_measurements": ["On 13 measured peak cross sections of main-group molecules (etchants, CO2 and halides of Si, Ga, Ge and Sn), BEB on Hartree–Fock's levels is off by a mean of 1.54 Å² (20.6%), and it misses the limits that were set beforehand (20% in values, 50% in their differences, and 85% of those with the right sign). Its mean signed error is -9.8%, and its largest is 3.71 Å². Its differences between related molecules are 38% off, and 10 of the 11 that are clearly not zero have the right sign. On those 13, BEB on G₀W₀'s levels is off by 22.7%, and misses the limits too. On 7 more (alcohols, oxides of nitrogen and C2H2), which are too few to judge, the two are off by 12.5% and 20.6%, or 16.1% and 19.5% with a rough value for SiMe4.", "The rates, and the cross sections away from the peak, aren't checked.", "On 240 measured photoelectron bands up to 20 eV, of 50 small closed-shell molecules with no metal (matched in order), G₀W₀ is off by a mean of 0.24 eV (1.6%) and at most 1.0 eV, which passes the limit of 3% that was set beforehand. On 58 measured first bands of closed shells, many with heavy atoms, G₀W₀ is off by a mean of 0.15 eV (1.3%) and at most 0.5 eV, which passes the limit of 3% that was set beforehand. Radicals' aren't checked.", "On 16 measured polarisabilities (of hydrides, halides, three metallocenes and OsO4), ωB97M-V is off by a mean of 0.31 Å³ (3.6%), which passes the limit of 6% that was set beforehand, as do its trends. It had no case like this one, so this counts as unchecked."], "vertical_ionisation_energy_eV": {"ωB97M-V": 9.05, "PBE0-D3(BJ)": 8.78, "r²SCAN-D4": 8.61, "B2GP-PLYP-D3(BJ)": 9.02, "CCSD(T)": 9.17}, "Hartree–Fock_orbitals_[binding_eV,kinetic_eV,electrons]": [[10.0, 29.1, 2, "moved to the ionisation energy"], [10.5, 27.7, 2], [12.5, 31.2, 4], [12.8, 27.7, 2], [13.7, 28.6, 2], [14.0, 26.3, 4], [14.4, 24.6, 6], [14.9, 26.3, 2], [15.6, 26.2, 2], [17.1, 23.9, 4], [20.9, 32.6, 2], [23.6, 34.0, 2], [24.6, 31.6, 4], [26.4, 35.2, 2], [29.2, 34.0, 2], [304.9, 435.9, 12]], "BEB_cross_section_Å²": {"10 eV": 0.169, "12 eV": 0.728, "15 eV": 2.46, "20 eV": 7.1, "30 eV": 13.7, "50 eV": 18.9, "70 eV": 19.8, "100 eV": 19.1, "200 eV": 14.9, "500 eV": 8.57, "1000 eV": 5.16}, "its_peak": {"eV": 71, "Å²": 19.8}, "BEB_rate_coefficient_for_Maxwellian_electrons_m³_per_s": {"kT = 2 eV": {"value": 4.5e-16, "with_the_methods'_highest_and_lowest_ionisation_energies": [4.3e-16, 5.3e-16]}, "kT = 3 eV": {"value": 3.7e-15, "with_the_methods'_highest_and_lowest_ionisation_energies": [3.6e-15, 4.1e-15]}, "kT = 5 eV": {"value": 2.5e-14, "with_the_methods'_highest_and_lowest_ionisation_energies": [2.5e-14, 2.6e-14]}, "kT = 10 eV": {"value": 1.4e-13, "with_the_methods'_highest_and_lowest_ionisation_energies": [1.3e-13, 1.4e-13]}}, "on_G₀W₀'s_levels": {"G₀W₀_levels_[binding_eV,kinetic_eV,electrons,make-up]": [[9.4, 29.9, 2, "72% C 2p"], [9.9, 28.4, 2, "77% C 2p"], [11.8, 31.8, 4, "62% C 2p, 35% H 1s"], [12.1, 28.9, 2, "71% C 2p"], [12.9, 29.0, 2, "65% C 2p, 30% H 1s"], [13.1, 28.1, 2, "64% C 2p, 30% H 1s"], [13.5, 25.4, 6, "59% C 2p, 37% H 1s"], [13.9, 25.5, 4, "62% C 2p, 31% H 1s"], [14.6, 26.8, 2, "68% C 2p, 28% H 1s"], [15.9, 24.3, 4, "68% C 2p, 26% H 1s"], [18.8, 33.3, 2, "35% H 1s, 31% C 2p"], [20.9, 34.9, 2, "42% C 2s, 30% H 1s"], [21.6, 32.2, 4, "50% C 2s, 38% H 1s"], [23.1, 36.1, 2, "55% C 2s, 27% H 1s"], [25.3, 34.7, 2, "63% C 2s, 24% H 1s"], [279.0, 435.5, 12, "99% C 1s", "DFT's"]], "BEB_cross_section_Å²": {"10 eV": 0.119, "12 eV": 0.791, "15 eV": 3.25, "20 eV": 8.48, "30 eV": 15.7, "50 eV": 21.1, "70 eV": 21.9, "100 eV": 21.0, "200 eV": 16.2, "500 eV": 9.28, "1000 eV": 5.57}, "its_peak": {"eV": 68, "Å²": 22.0}, "BEB_rate_coefficient_for_Maxwellian_electrons_m³_per_s": {"kT = 2 eV": 5.3e-16, "kT = 3 eV": 4.5e-15, "kT = 5 eV": 3e-14, "kT = 10 eV": 1.6e-13}, "agreement": "Its first level, at 9.37 eV, is 3% above ωB97M-V's vertical ionisation energy. Its peak is 11% above that on Hartree–Fock's levels, and its rate at kT = 3 eV is 20% above theirs."}, "in_ωB97M-V": {"dipole_moment_D": 0.97, "mean_polarisability_Å³": 15.2}, "atoms_in_ωB97X-D3(BJ)_Å": "Al 0.000 0.000 0.000; C 1.605 -0.834 -0.756; H 1.434 -1.883 -1.052; H 2.001 -0.295 -1.633; H 2.413 -0.852 -0.002; C -1.133 -1.048 1.208; H -0.612 -1.227 2.166; H -1.365 -2.045 0.794; H -2.088 -0.553 1.449; C -1.836 0.086 -2.166; C -2.088 1.594 -2.087; C -1.792 2.193 -0.706; C -0.356 1.919 -0.226; H -2.214 -0.346 -3.105; H -0.755 -0.159 -2.168; H -2.331 -0.453 -1.341; H -3.140 1.794 -2.353; H -1.474 2.103 -2.850; H -2.512 1.771 0.020; H -2.004 3.276 -0.744; H -0.194 2.432 0.741; H 0.366 2.373 -0.930", "run_times": ["ωB97X-D3(BJ) relaxations of a neutral species, with its vibrations, and its single points in four functionals and with spin–orbit coupling, and its ions at that structure, its Hartree–Fock orbitals and its dipole in small fields, in PySCF (22 atoms): 665 s on 8 vCPUs (AMD EPYC).", "ωB97X-D3(BJ) single points of a neutral and its cation, with the neutral's Hartree–Fock orbitals and G0W0 levels, in PySCF (22 atoms): 103 s on 8 vCPUs (AMD EPYC)."]}